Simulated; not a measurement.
{"formula": "NdScO3", "space_group": "Pnma", "property": "relaxed structure and ground state", "method": {"name": "r²SCANh", "program": "our DFT code", "in_general": "The crystal is relaxed with density functional theory in our DFT code, a plane-wave PAW code, using r²SCANh, a hybrid of r²SCAN with a tenth of exact exchange, with spin. DFT starts from a learned potential's guess (PET-MAD or PET-OMat) where that lies near the starting structure, and from the starting structure too where the guess goes far. A few collinear magnetic orders are tried wherever a moment survives, and the relaxation keeps the starting symmetry unless such an order lowers it. All this is at 0 K, for perfectly ordered crystals, without zero-point energy, spin–orbit coupling, a Hubbard U or long-range dispersion forces. Here r²SCAN relaxes each crystal first and searches its magnetic orders. r²SCANh then relaxes it again on a coarser k-mesh, and its energy is corrected to the usual mesh by the change that r²SCAN shows between the two. That leaves an error of about 2 meV per atom in an insulator, and up to 20 in a metal. Where both functionals give a crystal no moments and a gap of over 0.15 eV, and r²SCAN shows that the coarser mesh displaces its structure, that is corrected in the same way.", "caveats": ["Holding 4f in the core can leave false steps in formation energy against La and Lu, which keep it in the valence. We haven't measured them in r²SCANh. A frozen 4f shell overstates the lanthanides' contraction. In our r²SCAN tests against measured cells, insulators' volumes were typically 2% too large with Pr or Nd and 1 to 2% too small with Dy to Tm, against 0.5% too large with Y, La or Lu.", "Our PAW files hold the 4f electrons of Nd in the core, as those of a trivalent ion, so its 4f moments and levels are left out unless a method treats that shell by name."]}, "notes": ["Nd is calculated as trivalent, with its 4f electrons held in the core, so their moment and levels are left out. Its PAW file is pslibrary's, regenerated by Quantum ESPRESSO 7.5's atomic code with an added f projector that was set by agreement with VASP.", "Holding 4f in the core can leave false steps in formation energy against La and Lu, which keep it in the valence. We haven't measured them in r²SCANh. A frozen 4f shell overstates the lanthanides' contraction. In our r²SCAN tests against measured cells, insulators' volumes were typically 2% too large with Pr or Nd and 1 to 2% too small with Dy to Tm, against 0.5% too large with Y, La or Lu."], "structure": {"cell": {"a": 5.791, "b": 8.006, "c": 5.569}, "sites": [["Nd", "4c", 0.056, 0.25, 0.4845], ["Sc", "4a", 0, 0, 0], ["O", "4c", 0.4598, 0.25, 0.608], ["O", "8d", 0.2004, 0.5572, 0.6992]], "relaxed_in": "r²SCANh", "starting_structure": "a measured one from the Crystallography Open Database", "before_relaxation": {"space_group": "Pnma", "cell": {"a": 5.777, "b": 8.007, "c": 5.581}, "sites": [["Nd", "4c", 0.0526, 0.25, 0.4872], ["Sc", "4a", 0, 0, 0], ["O", "4c", 0.4573, 0.25, 0.6056], ["O", "8d", 0.1961, 0.5573, 0.6983]]}}, "values": {"volume_Å3_per_atom": 12.91, "density_g_per_cm3": 6.1, "formation_energy_eV_per_atom": -3.826, "band_gap_eV": 5.88, "least_direct_gap_eV": 5.88, "magnetic_order_without_4f_moments": "none"}, "measured": ["Measured at an unlisted temperature: a = 5.777 Å, b = 8.007 Å and c = 5.581 Å (Liferovich and Mitchell, Journal of Solid State Chemistry 177, 2188, 2004; COD 1532827). The relaxed volume is the same. In the measured cell, the relaxed fractional coordinates put every atom within 0.03 Å of its measured place."], "notes_on_the_results": {"notes": ["Relaxed NdScO₃: space group Pnma, 20 atoms in the primitive cell, 12.91 Å³ per atom, 6.10 g/cm³", "Neighbours: Nd has 8 O at 2.34 to 2.86 Å [1 more O at 3.35 Å]. Sc has 6 O (2 at 2.09, 2 at 2.10 and 2 at 2.11 Å) [ScO₆ octahedron]. O1 has 2 Sc at 2.10 Å (144° apart) and 2 Nd at 2.34 and 2.44 Å. O2 has 2 Sc at 2.09 and 2.11 Å (146° apart) and 3 Nd (1 at 2.37, 1 at 2.63 and 1 at 2.86 Å). The shortest Nd–Sc distance is 3.26 Å and Nd–Nd 3.90 Å.", "Formation energy: −3.826 eV per atom, from double hcp Nd (space group P6_3/mmc), hcp Sc (space group P6_3/mmc, ferromagnetic in the lowest state that our search found in r²SCANh, unlike the real metal; the moments lower it by about 75 meV per atom) and O₂ molecules.", "Magnetism: no moments. Nd's 4f moment is left out, since its 4f electrons are held in the core.", "r²SCAN had relaxed the crystal to 12.98 Å³ per atom.", "Band gap (r²SCANh): 5.88 eV, direct, at Γ. On this structure r²SCAN's gap is 4.94 eV, and direct."]}, "run_times": {"this_calculation": ["The learned potential PET-OMat, first guess at the structure, which DFT may not use (20 atoms): 8 s on 4 vCPUs (AMD EPYC).", "Our DFT code, r²SCAN single point, 4 runs (20 atoms): from 9 s (18 k-points) to 39 s (150 k-points) on 4 vCPUs, summing to 95 s.", "Our DFT code, r²SCAN relaxation (20 atoms, 36 k-points, 7 steps): 43 s on 4 vCPUs (AMD EPYC).", "Our DFT code, r²SCANh relaxation (20 atoms, 18 k-points, 4 steps): 2.1 min on 16 vCPUs (Intel Xeon).", "Our DFT code, r²SCAN single point with band energies (20 atoms, 36 k-points, bands at 72 k-points): 7 s on 16 vCPUs (AMD EPYC).", "Our DFT code, r²SCAN single point with band energies (20 atoms, 36 k-points, bands at 4 k-points): 10 s on 4 vCPUs (AMD EPYC).", "Our DFT code, r²SCANh single point with band energies (20 atoms, 24 k-points, bands at 2 k-points): 52 s on 16 vCPUs (AMD EPYC).", "Together these used 61 vCPU-minutes."]}}